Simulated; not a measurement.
{"formula": "In3Te4", "space_group": "R-3m", "property": "phonon-limited electrical resistivity", "method": {"name": "Harmonic phonons and their coupling to the electrons by linear response in PBEsol, with spin–orbit coupling, and then the Boltzmann equation, whose result our own script scales to the converged plasma energy", "program": "dft", "known_error": "In our tests on 16 heavy metals it gave 0.6 to 1.3 times the measured resistivities, and typically 0.85 times."}, "notes": ["The mesh of phonons stands for a supercell 17 Å wide. The electrons' smearing of 0.4 eV, with which the phonons were calculated, can hide a weak charge-density wave. For the sums over the Fermi surface, the phonons and their coupling were interpolated onto a much denser mesh.", "The resistivity that is given without an axis is the inverse of the conductivity's mean over directions, the mean free path is a mean too, and the plasma energy a root mean square.", "The wire is a square one along the best of three directions at right angles, whose walls scatter every electron diffusely. Wires in other directions may differ: in our two tests on cubic metals, they gave up to 7% more in NiAl, and about twice as much in ReO₃.", "In our tests on 19 superconductors, which were without spin–orbit coupling, λ in PBEsol missed the value inferred from experiment by a factor of 1.4 on average.", "It's in PBEsol since the DFT code's linear response in r²SCAN doesn't take spin–orbit coupling."], "caution": "Some of these results are doubtful; see the notes after them.", "values": {"resistivity_300K_microohm_cm": 54, "resistivity_by_axis_300K_microohm_cm": {"a": 44, "c": 94}, "resistivity_rise_300K_percent_per_K": 0.34, "resistivity_77K_microohm_cm": 12, "resistivity_of_8nm_wire_along_best_of_three_axes_300K_microohm_cm": 78, "current_weighted_mean_free_path_300K_nm": 7.6, "drude_lifetime_300K_fs": 8.7, "electronic_thermal_conductivity_by_wiedemann_franz_300K_W_per_m_K": 14, "plasma_energy_eV": 3.2, "plasma_energy_by_axis_eV": {"a": 3.6, "c": 2.3}, "root_mean_square_fermi_speed_1e6_m_per_s": 0.75, "states_of_both_spins_at_fermi_level_per_eV_per_atom": 0.21, "electron_phonon_coupling_lambda": 0.42, "transport_electron_phonon_coupling": 0.48, "phonon_energy_below_which_half_of_the_transport_coupling_lies_meV": 6.8, "phonon_energy_below_which_half_of_the_resistivity_at_77K_lies_meV": 6.4}, "structure": {"cell": {"a": 4.279, "c": 41.023}, "sites": [["In", "3a", 0, 0, 0], ["In", "6c", 0, 0, 0.4257], ["Te", "6c", 0, 0, 0.1279], ["Te", "6c", 0, 0, 0.2907]], "relaxed_in": "r²SCAN+rVV10", "starting_structure": "a calculated one from the Materials Project"}, "ground_state": {"method": "r²SCAN+rVV10", "program": "dft", "energy_above_hull_meV_per_atom": 23, "magnetic_order": "none"}, "notes_on_the_results": {"notes": ["The values aren't for the structure given, but for the one to which it relaxes again in PBEsol without dispersion forces or spin–orbit coupling, where its volume is 3.2% smaller, its cell's proportions change by 3% and its atoms move by up to 0.12 Å.", "In μΩ cm, the resistivity is 1207 times the transport coupling, λ_tr, over the square of the plasma energy in eV, times 0.99 for how fully 300 K excites the phonons, and times 0.98 for the rest: the current favours the states that scatter least, and the bands change within kT of the Fermi level. The rise with temperature and the value at 77 K are by Ziman's formula, which at 77 K lay 10 to 80% above the full Boltzmann equation in our tests.", "The mean free path isn't scaled to the converged plasma energy, and its convergence with the mesh for the Fermi surface wasn't checked. With an eighth of the points on the mesh for the Fermi surface, the resistivity comes out within 1%, and changes by up to 4% along single directions, and the wire's differs by 7%. The full mesh's density of states is within 3% of the converged one. The phonons' own mesh wasn't refined. At q = (0, 0, 1.5) and q = (0.5, 0, 0.5) in the reciprocal axes of the cell that is given, where a distortion would double the primitive cell, the phonons are merely interpolated, so an instability there could be missed."]}, "run_times": {"this_property": ["PBEsol single point (7 atoms, 49 k-points): 7 s on 4 vCPUs (AMD EPYC).", "PBEsol relaxation (7 atoms, 196 k-points, 7 steps): 16 s on 4 vCPUs (AMD EPYC).", "PBEsol relaxation (7 atoms, 432 k-points, 7 steps): 11 s on 16 vCPUs (AMD EPYC).", "PBEsol+SOC DFPT electron–phonon coupling with its ground state, Boltzmann resistivity and Eliashberg equations (7 atoms, 128 k-points, 16-point q-mesh, 3,456-point fine k- and q-mesh): 6.2 h on 60 vCPUs (Intel Xeon).", "Together these used 374 vCPU-hours."]}}